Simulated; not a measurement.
{"formula": "YScCr2B8", "space_group": "Pmc2_1", "property": "altermagnetism and spin splitting", "method": {"name": "r²SCAN", "program": "The DFT code and BoltzTraP2 26.3.1", "known_error": "Its classing of a given order agreed with a second analysis for all 137 antiferromagnets in our tests, and r²SCAN overstated the largest splitting by 40% in the one metal that we set against photoemission (Yang et al., arXiv:2405.12575)."}, "notes": ["The remaining notes are on the crystal's structure and ground state.", "r²SCAN puts the magnetic metals Cr, Fe and Co too low in energy beside many of their compounds, so one that has been made can seem unstable, most of all where that element is among its competing phases.", "r²SCAN can give a metal moments that are too large, or that the real one lacks, and can choose the wrong order."], "values": {"is_altermagnet": true, "largest_spin_moment_within_a_sphere_μB": 1.56, "wave_type": "d", "mean_splitting_in_the_top_1_eV_of_filled_states_eV": 0.008, "mean_splitting_in_the_bottom_1_eV_of_empty_states_eV": 0.015, "largest_splitting_in_those_filled_states_eV": 0.066, "largest_spin_polarisation_of_a_current_percent": null, "is_clearly_below_other_sorts_of_order": null, "best_other_order_less_best_altermagnet_meV_per_magnetic_atom": 25}, "structure": {"cell": {"a": 3.388, "b": 11.346, "c": 5.879}, "sites": [["Y", "2a", 0, 0.1001, 0], ["Sc", "2a", 0, 0.4019, 0.2496], ["Cr", "2a", 0, 0.1708, 0.4971], ["Cr", "2a", 0, 0.3369, 0.7522], ["B", "2b", 0.5, 0.0602, 0.649], ["B", "2b", 0.5, 0.0669, 0.342], ["B", "2b", 0.5, 0.2064, 0.7371], ["B", "2b", 0.5, 0.2223, 0.2607], ["B", "2b", 0.5, 0.2858, 0.9897], ["B", "2b", 0.5, 0.3015, 0.5089], ["B", "2b", 0.5, 0.4372, 0.9125], ["B", "2b", 0.5, 0.4455, 0.603]], "relaxed_in": "r²SCAN", "starting_structure": "a calculated one from the Open Quantum Materials Database"}, "ground_state": {"method": "r²SCAN", "program": "dft", "energy_above_hull_meV_per_atom": 8, "magnetic_order": "antiferromagnetic"}, "notes_on_the_results": {"notes": ["In the calculated order, spins are opposed in all of the Cr1–Cr2 pairs at 2.41 Å and in none of the Cr1–Cr1 pairs at 3.39 Å. An element's sites are numbered as they come in the structure. The real crystal's pattern can be another.", "It is an altermagnet, of d-wave type. No translation or inversion takes one spin's atoms to the other's, but a twofold screw rotation does. So the two spins' bands are split, with a sign that changes across two surfaces through Γ. Of the orders that were searched, the best that isn't an altermagnet lies 25 meV per Cr higher. That compares the best order of each sort on the structure and k-points of the search's rougher runs, and so leaves out what each gains by relaxing. An order that alternates from cell to cell is no altermagnet. For each of the 7 distinct ways to double the cell, the one that is most like this order was also run, with no atom moved from this order's own relaxed structure. The lowest of those, which alternates across the (010) planes, lies 28 meV per Cr higher. The energy that is given for the best other order counts the lowest of the doubled cells too.", "The splittings leave out spin–orbit coupling, and are between each band and the same band of the other spin at its k-point. A mean splitting is over a mesh of 1,009 k-points that is skewed to keep off the planes where symmetry allows no splitting. The largest splitting found in the top 1 eV of the filled states is 0.066 eV, between −0.21 and −0.15 eV from the Fermi level, at a point near k = (0.01, 0.2, 0.35). Bands are paired in order of energy, which understates a splitting where they cross. By BoltzTraP2, at 300 K and with one relaxation time for both spins, a current is polarised by 1% at most, which is less than the k-mesh resolves. The k-mesh may not resolve this, with under 0.05 states per eV per atom at the Fermi level. The figure isn't given as a value. Here k is in the reciprocal axes of the conventional cell."]}, "run_times": {"this_property": ["r²SCAN single point with band energies (24 atoms, 360 k-points, bands at 504 k-points, spin-polarised): 1.8 min on 16 vCPUs (AMD EPYC).", "BoltzTraP2, band interpolation and Boltzmann transport for one spin (24 atoms, 6 bands, 256 irreducible k-points): 2 s on 16 vCPUs (AMD EPYC).", "r²SCAN single point, 8 runs (spin-polarised): from 29 s (24 atoms, 192 k-points) to 63 s (48 atoms, 96 k-points) on 16 vCPUs (AMD EPYC), summing to 6.1 min.", "Together these used 2.1 vCPU-hours."]}}